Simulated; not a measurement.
{"property": "adsorption energy", "adsorbate": "MoO2Cl2", "adsorbate_name": "dichlorodioxomolybdenum", "adsorbate_formula": "Cl2MoO2", "surface": "bare monoclinic WO₃(001)", "series": ["Adsorption of compounds of Mo on bare monoclinic WO₃(001), changing the ligands", "Adsorption of MoO2Cl2 on bare oxides, changing the oxide"], "definition": "The energy of the slab with one adsorbate, less those of the relaxed clean slab and the free adsorbate, so that a negative one means binding. It has no zero-point, thermal or spin–orbit term.", "method": "Plane-wave PAW DFT, with a dipole correction and Gaussian smearing of 0.01 eV, extrapolated to none. r²SCAN+rVV10 relaxed the slabs at a cutoff of 570 eV with a shifted 2×2 mesh. rev-vdW-DF2, RPBE-D3, HSE06-D3 and ωB97M-V are self-consistent single points on those structures, at 510 eV (570 for ωB97M-V). D3 is the dftd3 library's, with zero damping for RPBE and Becke–Johnson damping for HSE06. The free adsorbate is in a box, at Γ. The DFT code's cutoffs are the middle of a smooth edge, and its single points have its search for lower electronic states. The slab's runs have no spin, and that with the adsorbate was tested for a magnetic state.", "slab": "The slab was cut from the bulk crystal, with 4 layers of octahedra, of which the lowest 2 are held. Half of the outer W keep their upright O. Its back is bare and relaxed. Its cell has 96 O and 32 W, and one adsorbate on one side, which is 0.92 per nm².", "search": "The learned potential PET-MAD with D3 and another learned potential proposed poses from 208 starts and 48 further moves. DFT took a few steps in 10 trials, and went on to relax 5. The search was for the whole molecule, and didn't look for its reactions, whose products may lie much lower. Starts were put in contact, so a barrier may lie between the gas and a structure here.", "known_errors": "Against 25 measured energies of small molecules on bare MgO, TiO₂ and ZnO, r²SCAN+rVV10 passed our check. It missed them by 0.12 eV on average (20% of their mean), always binding too strongly, and changes between like cases by 0.08 eV (23%). The other methods' errors in the energies were 9% in rev-vdW-DF2, 17% in RPBE-D3, 24% in HSE06-D3 and 19% in ωB97M-V. None of those adsorbates had Cl or Mo, so this case counts as unchecked. In 76 adsorptions of molecules on silicon and, less often, its oxide and nitride, mostly weak ones, the mean differences from our values corrected to CCSD(T) were 8% (0.05 eV) for r²SCAN+rVV10, 10% for rev-vdW-DF2, 12% for ωB97M-V, 15% for RPBE-D3 and 17% for HSE06-D3. In 70 random cases, two searches that were at least as thorough as this one differed by over 0.05 eV in five (by up to 1.2 eV, or about 50%), and in a sixth only one of them found a minimum with the molecule whole. So a lower structure is missed in a few per cent or more. In 25 cases, 1.3 to 2 times the area moved the energy by 0.02 eV on average (1%), and 0.19 at most. In 27 cases on nine crystalline faces, a slab half as thick again moved it by 0.01 eV on average (1%) and 0.08 at most, but on rutile TiO₂(110) the thickness moved it by up to 0.3 eV (12%).", "notes": ["The crystal's relaxed lattice is up to 2.5% from the measured one (Acta Cryst. B 25, 1420), and the slab's W planes lie 3 to 4% further apart than in that relaxed crystal."], "adsorption_energy_eV": {"r²SCAN+rVV10": -1.24, "rev-vdW-DF2": -0.96, "RPBE-D3": -0.56, "HSE06-D3": -1.0, "ωB97M-V": -1.08}, "agreement": "The 5 functionals agree on the sign. They span 0.68 eV, or 55% of r²SCAN+rVV10's value.", "log10_of_the_desorption_rate_per_s": {"about": "Only an estimate, which takes the binding energy for the barrier. Its prefactor of 1e16 per second is assumed, and could be off by two or three powers of ten. Each 0.1 eV of error in the energy is about another, and r²SCAN+rVV10 mostly binds too strongly, so the true rate is probably higher, and may lie outside the range. A reaction may come first.", "150 °C": {"r²SCAN+rVV10": 1, "range_over_the_functionals": [1, 9]}, "300 °C": {"r²SCAN+rVV10": 5, "range_over_the_functionals": [5, 11]}}, "in_r²SCAN+rVV10": {"geometry": {"about": "A bond here is a distance within 0.4 Å of the sum of two covalent radii, or 0.3 Å with H.", "binding": "1 of its O is bonded to 1 W of the surface; its Mo is bonded to 1 O of the surface.", "bonds_to_the_surface": {"adsorbate O (which had bonds to 1 Mo) to surface W (which had bonds to 5 O)": {"ang": [2.21], "bond_index_ICOBI": [0.29]}, "adsorbate Mo (which had bonds to 2 Cl and 2 O) to surface O (which had bonds to 1 W)": {"ang": [2.22], "bond_index_ICOBI": [0.28]}}, "height_of_its_lowest_O_over_the_outermost_O_ang": -0.2, "its_most_changed_bonds_free_and_adsorbed_ang": {"Mo–O": [[1.675, 1.745], [1.675, 1.667]], "Mo–Cl": [[2.249, 2.293], [2.249, 2.247]]}, "largest_move_in_the_slab_but_for_H_ang": {"O": 0.33}, "shortest_distance_to_its_periodic_images_ang": 7.48}, "parts_of_the_energy_eV": {"straining_the_slab": 0.48, "straining_the_adsorbate": 0.61, "joining_the_two_in_those_shapes": -2.33}, "rVV10's_term_within_the_whole_eV": -0.45, "bader_charges_e": {"net_on_the_adsorbate's_atoms": 0.01, "at_its_closest_bonds_before_and_after": {"adsorbate O (which had bonds to 1 Mo)": [-0.75, -0.95], "surface W (which had bonds to 5 O)": [3.13, 3.18], "adsorbate Mo (which had bonds to 2 Cl and 2 O)": [2.46, 2.57], "surface O (which had bonds to 1 W)": [-0.8, -0.96]}}, "dipole_of_the_free_adsorbate_debye": 1.22, "shift_of_the_vacuum_level_on_adsorption_eV": -0.01, "vibrations": {"about": "Harmonic and unscaled. The slab is fixed but for atoms bonded to the adsorbate (unless 6.5 or more times as heavy as their partner), so some modes are partly the slab's. The zero-point change is with all of it fixed. The adsorbed list has only modes with over 12% of their kinetic energy on the adsorbate, so it may lack the Mo–O stretching against the surface, in which mostly the slab's lighter atom moves. Modes against the surface are rough, and those under 100 cm⁻¹ aren't listed.", "free_per_cm": [1036, 1007, 458, 440, 344, 240, 207, 177, 117], "adsorbed_per_cm": [1028, 926, 865, 426, 414, 383, 345, 310, 289, 253, 199, 149, 129, 102], "change_of_zero_point_energy_on_adsorption_eV": 0.03}, "other_relaxed_structures": [{"binding": "Its Mo is bonded to 1 O of the surface; 2 of its Cl are each bonded to 1 W of the surface.", "closest_bonds": ["adsorbate Mo (which had bonds to 2 Cl and 2 O) to surface O (which had bonds to 1 W), 2.23 Å", "adsorbate Cl (which had bonds to 1 Mo) to surface W (which had bonds to 5 O), 2.96 Å"], "energy_from_the_same_zero_eV": -1.02}], "structure": {"about": "In Å, from the slab's nearest atom, with z along the outward normal.", "cell_ang": [[10.416, 0.0, 0.0], [-0.042, 10.416, 0.0], [0.0, 0.0, 37.0]], "adsorbate": ["Mo 1.52 0.50 3.56", "O 0.89 1.85 4.30", "O 0.61 0.10 2.12", "Cl 0.84 -1.12 4.96", "Cl 3.76 0.08 3.88"], "nearest_atoms_of_the_slab": ["W 0.00 0.00 0.00", "O 2.47 1.96 2.19", "O 1.46 1.12 -0.14", "O 1.17 -1.53 0.06", "O -1.15 1.39 0.50", "O -1.36 -1.23 0.68", "O 2.26 -2.59 2.33", "O 3.80 -1.18 0.59", "W 2.68 2.49 0.55", "W 2.57 -2.62 0.67"]}}, "orbital_levels_from_the_vacuum_eV": {"about": "A thin slab's edges differ from a thick crystal's, and may be those of either face. An empty level within 1.2 eV of the vacuum is left out.", "r²SCAN+rVV10": {"clean_slab_over_the_whole_zone": {"highest_filled": -8.24, "lowest_empty": -6.9}, "free_adsorbate": {"highest_filled": -8.68, "lowest_empty": -4.51}, "clean_slab_on_the_mesh": {"highest_filled": -8.37, "lowest_empty": -6.31}, "with_the_adsorbate_on_the_mesh": {"highest_filled": -8.33, "lowest_empty": -6.3, "shares_of_those_on_the_adsorbate": [0.01, 0.0]}}, "HSE06": {"clean_slab_over_the_whole_zone": {"highest_filled": -8.99, "lowest_empty": -6.78}, "free_adsorbate": {"highest_filled": -9.54, "lowest_empty": -4.26}, "clean_slab_on_the_mesh": {"highest_filled": -9.12, "lowest_empty": -6.17}, "with_the_adsorbate_on_the_mesh": {"highest_filled": -9.08, "lowest_empty": -6.17, "shares_of_those_on_the_adsorbate": [0.02, 0.0]}}}, "runs_below": "They are those on the slab with its adsorbate, and any that ran out of memory. The references' had like inputs, and are left out with their warnings. The first steps were stopped after six on purpose, which the DFT code can call a failure.", "run_times": ["relaxations with a learned potential, and not DFT (133 atoms): 26 s on one shared H100.", "search for poses with the learned potential PET-MAD-S 1.6.0 and D3 (133 atoms): 1,537 s on 16 vCPUs (AMD EPYC).", "r²SCAN+rVV10 first steps from several poses in the DFT code, 3 runs (133 atoms): 503 to 821 s each on 8 vCPUs (AMD EPYC).", "r²SCAN+rVV10 relaxation, 5 runs (133 atoms): 81 to 977 s each on 8 vCPUs (AMD EPYC, Intel Xeon).", "r²SCAN+rVV10 forces at displaced structures, for vibrations, in the DFT code (133 atoms): 3,598 s on 8 vCPUs (AMD EPYC).", "r²SCAN+rVV10 single point, 3 runs (133 atoms): 639 to 764 s each on 16 vCPUs (AMD EPYC, Intel Xeon).", "rev-vdW-DF2 and RPBE single points (133 atoms): 403 s on 8 vCPUs (Intel Xeon).", "HSE06 single point (133 atoms): 1,157 s on 16 vCPUs (Intel Xeon).", "run in the DFT code that needed more memory: 2,571 s on 16 vCPUs (Intel Xeon).", "ωB97M-V single point (133 atoms): 1,907 s on 32 vCPUs (AMD EPYC)."]}